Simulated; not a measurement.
{"formula": "VWO4", "space_group": "I4_1md", "property": "quasiparticle band gap", "method": {"name": "G₀W₀ from r²SCAN, without phonons or spin–orbit coupling", "program": "VASP 6.6.1", "known_error": "In our tests on 16 magnetic insulators of 3d metals, G₀W₀ from r²SCAN missed the measured gap, mostly an optical one, by 0.35 eV on average and by 1.1 at worst, and was usually too narrow, but in one more, which r²SCAN leaves nearly without a gap, it was 2.3 eV too narrow."}, "notes": ["The remaining notes are on the crystal's structure and ground state.", "The gap in r²SCAN+U may be too narrow, but a U on Mo or W can also open a gap in a crystal that is really a metal.", "The magnetic orders were compared without spin–orbit coupling, which is strong on W, and can change which is lowest.", "r²SCAN+U can choose the wrong magnetic order, or give one to a crystal that really has none."], "caution": "The crystal's structure or ground state is in some doubt; see the notes after the results.", "values": {"band_gap_eV": null}, "structure": {"cell": {"a": 6.457, "c": 6.288}, "sites": [["V", "4a", 0, 0, 0], ["W", "4a", 0, 0, 0.4857], ["O", "8b", 0, 0.2037, 0.7487], ["O", "8b", 0, 0.194, 0.2487]], "relaxed_in": "r²SCAN+U (U = 1 eV on V and 3 eV on W)", "starting_structure": "a calculated one from the Alexandria database"}, "ground_state": {"method": "r²SCAN+U", "program": "our DFT code", "energy_above_hull_meV_per_atom": 22, "band_gap_eV": 0.56, "band_gap_with_spin_orbit_eV": 0.59, "magnetic_order": "ferromagnetic"}, "notes_on_the_results": {"notes": ["G₀W₀ gives no result, since VASP's run in r²SCAN ended with no gap, and so would screen the crystal as a metal.", "The remaining notes are on the crystal's structure and ground state.", "The crystal lies 22 meV per atom above another structure of this formula, one built by analogy with a form of CrWO₄, in space group Cmmm.", "The gap depends on the magnetic order: on the k-points of the final runs in r²SCAN+U, an order with opposed spins at +3.9 meV per V or W atom has a gap about 0.5 eV wider than the given order's."]}, "run_times": {"this_property": ["VASP, ground state for G₀W₀, unfinished (12 atoms, 4 k-points): 57 s on 16 vCPUs (Intel Xeon)."]}}